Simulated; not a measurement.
{"subject": "Segregation of P in place of Ni to the coincidence interface of NiAl(110) with Ta-terminated WC-type TaN(0001)", "series": ["Guests in place of Ni at the coincidence interface of NiAl(110) with Ta-terminated WC-type TaN(0001), in which the guest changes", "P in place of Ni at the interfaces of NiAl (CsCl type), in which the other material or the faces that meet changes"], "method": "Plane-wave PAW r²SCAN, at a cutoff of 510 eV, with no spin–orbit coupling, zero-point energy or entropy. The periodic cell has 296 sites and one guest for every 1.51 nm² of the interface, 11.8 Å from its images. Its size is fixed, and its second interface, whose atoms are held, is 12.5 Å away across the NiAl. The learned potential PET-MAD proposed forms at the interface from 104 starts. r²SCAN relaxed 8 of those forms, mostly the likeliest to be lowest. The perfect crystal, in a cell of 128 sites, was searched likewise. Throughout, the perfect crystal included, the guest replaces one Ni atom. It may prefer another sort of site, which isn't compared here. A guest beside a vacancy wasn't tried, and a large one may lie lower there. Nor was it tried on the sites of the TaN or inside that, where it may lie lower. Relaxations ran to 0.015 eV/Å, looser than the program's default, on 3 k-points with a Gaussian smearing of 0.25 eV. Each energy is a single point on 17 k-points, at a smearing of 0.15 eV, with a search for lower electronic states, extrapolated to no smearing. In those the program solves a few k-points and interpolates to the rest, which isn't its default, and the search's trials take a coarser mesh. The other cells' meshes are about as dense. The other methods are such single points on r²SCAN's lowest structures, scaled to their own volume of NiAl: PBEsol (480 eV, lengths × 0.9993) and RPBE (480 eV, lengths × 1.0186). Neighbours are an element's atoms up to 1.25 times as far as its nearest. A Bader charge is left out where the program warned that the basins are ill-defined. A segregation energy is a form's energy less that of the guest's lowest form in the perfect crystal, so a negative one means that the interface binds it. Whether the guest would dissolve or precipitate isn't tested.", "known_errors": "In our tests on 6 cases at interfaces, twice the area moved the lowest segregation energy by 0.04 eV on average (8% of the mean size, and at most 0.11 eV), and the change in the work of separation by 0.07 eV on average (8% of the mean size, and at most 0.18 eV). Harder searches on other potentials found a form over 0.05 eV lower, in the bulk or at the interface, in none of 20 random cases, and on the faces in 4 of 20. None of those tests had a compound wire or SiO2. ", "lab_check": "Too few measurements could be compared to pass or fail our segregation energies at interfaces. Against the only one, a loosely measured enthalpy at Al's interface with Al₂O₃, r²SCAN bound the guest too weakly, by 57% of the measured size.", "clean_interface": {"method": "r²SCAN", "surface_cells_of_wire_and_partner": [13, 20], "angle_between_their_shortest_lattice_vectors_deg": 16.1, "wire_strain_percent": 0, "partner_principal_strains_percent": [1.5, -0.6], "wire_thickness_A": 12.5, "partner_thickness_A": 11.0, "wire_atoms_in_a_full_layer": 26, "wire_atoms_added_at_the_interface": 0, "wires_outer_layers": [{"atoms": 26, "spacing_from_the_partners_first_layer_A": 2.31}], "pairs_across_the_interface": {"Al-N": {"shortest_A": 3.79}, "Al-Ta": {"shortest_A": 2.63, "within_3.49_A": {"pairs_per_nm2": 24.5, "mean_A": 2.92}}, "Ni-N": {"shortest_A": 3.62}, "Ni-Ta": {"shortest_A": 2.47, "within_3.53_A": {"pairs_per_nm2": 26.5, "mean_A": 2.9}}}, "work_of_separation_J_m2": 4.13, "work_of_parting_one_layer_within_the_wire_J_m2": 3.11, "found_by": "learned potentials' searches over translations and the number of the wire's formula units, with the lowest forms relaxed in r²SCAN. The orientation and termination were chosen, and the interface was kept sharp."}, "in_the_perfect_crystal": [{"form": "in place of Ni", "r²SCAN": {"site_without_the_guest": {"neighbours": "8 Al at a mean 2.48 Å and 6 Ni at a mean 2.86 Å", "Voronoi_volume_A3": 11.7}, "guest_to_neighbours_A": {"Al": [2.55, 2.55, 2.55, 2.55, 2.55, 2.55, 2.56, 2.56], "Ni": [2.88, 2.89, 2.89, 2.9, 2.9, 2.9]}, "guest_Voronoi_volume_A3": 12.6, "largest_move_of_the_host_A": 0.08, "guest_Bader_charge_e": -2.03}}], "at_the_interface": [{"form": "in place of Ni, 1.0 Å from the plane", "such_places_per_nm2": 0.66, "r²SCAN": {"site_without_the_guest": {"neighbours": "6 Al at a mean 2.54 Å, 2 Ni at a mean 2.75 Å and 3 Ta at a mean 2.79 Å", "Voronoi_volume_A3": 12.9}, "guest_off_that_site_A": 0.56, "guest_to_neighbours_A": {"Ni": [2.17], "Al": [2.34, 2.58, 2.72, 2.78], "Ta": [2.39, 2.5, 2.58]}, "guest_Voronoi_volume_A3": 13.3, "largest_move_of_the_host_A": 0.21, "guest_Bader_charge_e": -1.86, "segregation_energy_eV": -2.04}}, {"form": "in place of Ni, 1.0 Å from the plane", "such_places_per_nm2": 0.66, "r²SCAN": {"site_without_the_guest": {"neighbours": "6 Al at a mean 2.51 Å, 2 Ta at a mean 2.66 Å and 3 Ni at a mean 2.88 Å", "Voronoi_volume_A3": 12.9}, "guest_off_that_site_A": 0.55, "guest_to_neighbours_A": {"Ni": [2.21], "Al": [2.35, 2.53, 2.63, 2.74], "Ta": [2.42, 2.53, 2.65]}, "guest_Voronoi_volume_A3": 13.2, "largest_move_of_the_host_A": 0.24, "guest_Bader_charge_e": -2.04, "segregation_energy_eV": -1.88}}, {"form": "in place of Ni, 0.6 Å from the plane", "such_places_per_nm2": 0.66, "r²SCAN": {"site_without_the_guest": {"neighbours": "6 Al at a mean 2.48 Å, 1 Ta at a mean 2.47 Å and 4 Ni at a mean 2.84 Å", "Voronoi_volume_A3": 12.8}, "guest_off_that_site_A": 1.21, "guest_to_neighbours_A": {"Ni": [2.21], "Al": [2.31, 2.64, 2.68], "Ta": [2.34, 2.5, 2.75]}, "guest_Voronoi_volume_A3": 13.8, "largest_move_of_the_host_A": 0.46, "guest_Bader_charge_e": -1.76, "segregation_energy_eV": -1.84}}, {"form": "in place of Ni, 1.0 Å from the plane", "such_places_per_nm2": 0.66, "r²SCAN": {"site_without_the_guest": {"neighbours": "6 Al at a mean 2.54 Å, 4 Ni at a mean 2.89 Å and 3 Ta at a mean 2.78 Å", "Voronoi_volume_A3": 13.1}, "guest_off_that_site_A": 0.49, "guest_to_neighbours_A": {"Ni": [2.27], "Ta": [2.45, 2.54, 2.61], "Al": [2.53, 2.59, 2.64, 2.69, 2.86]}, "guest_Voronoi_volume_A3": 13.5, "largest_move_of_the_host_A": 0.25, "segregation_energy_eV": -1.77}}, {"form": "in place of Ni, 0.6 Å from the plane", "such_places_per_nm2": 0.66, "r²SCAN": {"site_without_the_guest": {"neighbours": "6 Al at a mean 2.55 Å, 2 Ta at a mean 2.67 Å and 4 Ni at a mean 2.88 Å", "Voronoi_volume_A3": 13.3}, "guest_off_that_site_A": 0.9, "guest_to_neighbours_A": {"Ni": [2.22], "Al": [2.36, 2.43, 2.69], "Ta": [2.39, 2.47, 2.63]}, "guest_Voronoi_volume_A3": 13.8, "largest_move_of_the_host_A": 0.22, "guest_Bader_charge_e": -1.82, "segregation_energy_eV": -1.6}}, {"form": "in place of Ni, 1.1 Å from the plane", "such_places_per_nm2": 0.66, "r²SCAN": {"site_without_the_guest": {"neighbours": "6 Al at a mean 2.55 Å, 3 Ni at a mean 2.63 Å and 3 Ta at a mean 2.88 Å", "Voronoi_volume_A3": 12.8}, "guest_off_that_site_A": 0.39, "guest_to_neighbours_A": {"Ni": [2.32, 2.33], "Ta": [2.45, 2.53, 2.9], "Al": [2.49, 2.54, 2.7, 2.84, 3.04, 3.09]}, "guest_Voronoi_volume_A3": 13.2, "largest_move_of_the_host_A": 0.21, "segregation_energy_eV": -1.57}}, {"form": "in place of Ni, 0.7 Å from the plane (the roomiest site)", "such_places_per_nm2": 0.66, "r²SCAN": {"site_without_the_guest": {"neighbours": "6 Al at a mean 2.55 Å, 3 Ta at a mean 2.85 Å and 4 Ni at a mean 2.88 Å", "Voronoi_volume_A3": 13.4}, "guest_off_that_site_A": 0.66, "guest_to_neighbours_A": {"Ni": [2.35], "Al": [2.39, 2.64, 2.71, 2.76, 2.99], "Ta": [2.42, 2.57, 2.6]}, "guest_Voronoi_volume_A3": 14.0, "largest_move_of_the_host_A": 0.21, "segregation_energy_eV": -1.56}}, {"form": "in place of Ni, 3.3 Å from the plane (the tightest site)", "such_places_per_nm2": 0.66, "r²SCAN": {"site_without_the_guest": {"neighbours": "8 Al at a mean 2.48 Å and 6 Ni at a mean 2.86 Å", "Voronoi_volume_A3": 11.6}, "guest_off_that_site_A": 0.39, "guest_to_neighbours_A": {"Ni": [2.38, 2.43, 2.68], "Al": [2.42, 2.49, 2.51, 2.54, 2.58, 2.59, 2.66, 2.83]}, "guest_Voronoi_volume_A3": 12.2, "largest_move_of_the_host_A": 0.34, "segregation_energy_eV": 0.03}}], "lowest_form": {"segregation_energy_eV": {"r²SCAN": -2.04, "PBEsol": -1.91, "RPBE": -1.87}, "agreement": "The methods agree on the sign. In r²SCAN, PBEsol and RPBE the interface binds the guest. They span 0.17 eV, or 8% of the largest."}, "cohesion": {"method": "The cell is parted between its two materials by 13 Å of vacuum, with a dipole correction, and relaxed. The change in the work of separation is the guest's energy on the faces less that in its lowest form at the interface (Rice and Wang's measure), so a positive one strengthens it and a negative one embrittles it. This is ideal brittle parting, with no plasticity, and it matters only as far as the guest gathers there. r²SCAN relaxed 2 of the potential's forms on the faces. The two materials stay joined at the cell's second interface.", "lab_check": "This sort missed its lab check, of the sign of a guest's effect on adhesion. With the guest in the lowest form that counted on either face, r²SCAN (in some cases r²SCAN+rVV10) had the right sign in 12 of 13 cases where it lowers a measured adhesion, and in 6 of 11 where it raises one (3 of 11 before we found values on oxides' faces unsound, and stopped counting them). With the guest kept on the wire's face those were 9 of 13 and 9 of 11. Most of the measurements are loose, and a bare face can be far more reactive than a real one.", "doubts": ["Some of these results are doubtful; see the notes after them."], "with_the_guest_on_the_face_of_the_wire": {"form": "in place of Ni, 0.9 Å beyond the outermost plane of the face of NiAl", "r²SCAN": {"site_without_the_guest": {"neighbours": "6 Al at a mean 2.46 Å and 4 Ni at a mean 2.83 Å"}, "guest_off_that_site_A": 1.45, "guest_to_neighbours_A": {"Ni": [2.25], "Al": [2.39, 2.39, 2.93]}, "largest_move_of_the_host_A": 0.16, "guest_Bader_charge_e": -1.43, "change_in_work_function_eV": 0.03, "segregation_energy_eV": -1.96}, "change_in_work_of_separation_eV_per_guest": {"r²SCAN": 0.08, "PBEsol": 0.23, "RPBE": 0.18}, "at_this_coverage": {"r²SCAN": {"J_m2": 0.01, "percent_of_the_clean_work": 0.2}}, "agreement": "The methods agree on the sign. In r²SCAN, PBEsol and RPBE it raises the work of this parting, which isn't the easiest. They span 0.15 eV, or 65% of the largest."}, "with_the_guest_on_the_face_of_the_other_material": {"form": "1.8 Å beyond the outermost plane of the face of TaN, with one Ni site left empty on the other face", "r²SCAN": {"site_without_the_guest": {"neighbours": "6 Al at a mean 2.46 Å and 4 Ni at a mean 2.83 Å"}, "guest_to_neighbours_A": {"Ta": [2.48, 2.49, 2.51], "N": [3.23]}, "largest_move_of_the_host_A": 0.13, "guest_Bader_charge_e": -1.08, "change_in_work_function_eV": 0.08, "segregation_energy_eV": -3.83}, "change_in_work_of_separation_eV_per_guest": {"r²SCAN": -1.79, "PBEsol": -1.43, "RPBE": -1.61}, "at_this_coverage": {"r²SCAN": {"J_m2": -0.19, "percent_of_the_clean_work": -4.6}}, "agreement": "The methods agree on the sign. In r²SCAN, PBEsol and RPBE it lowers the work of separation of the interface. They span 0.36 eV, or 20% of the largest."}, "notes_on_the_results": {"doubts": ["In r²SCAN, on the faces, the cell without the guest is magnetic, which may be an artefact.", "The clean NiAl parts more easily within itself, so this isn't where the joint would break, and its own atoms may also gain by staying on the other face."]}}, "structure": {"about": "The lowest form at the interface, relaxed in r²SCAN, in Å, from the guest outwards. The interface is normal to z.", "cell": [[-8.591, 8.099, 0.0], [-5.727, -12.149, 0.0], [-0.058, 0.435, 23.472]], "atoms": "P 0.00 0.00 0.00; Ni -2.09 0.04 -0.57; Al -0.61 2.04 -0.97; Ta 1.58 -0.23 1.77; Ta -1.37 -1.06 1.80; Ta -0.65 1.81 1.72; Al -0.64 -2.43 -0.60; Al -0.56 -0.19 -2.65; Al 2.25 1.52 -0.60; Al 2.12 -2.17 -0.57; N -0.16 0.17 3.22; Ni 0.92 1.86 -2.76; Al 2.26 -0.25 -2.64; Ni 0.79 -2.29 -2.63; Ta 0.78 -3.05 1.80; Ni 0.98 3.65 -0.42; Ni 3.80 -0.37 -0.55; Ni -2.02 1.86 -2.77; Ta 2.24 2.66 1.82; Al -3.24 -2.13 -0.66; Ni -1.94 -2.22 -2.68; Al -3.37 2.17 -0.57; Ta -3.54 0.91 1.79; N 1.99 -1.85 3.24; N -0.88 -2.67 3.24; Al -3.39 -0.14 -2.66; N 2.70 1.00 3.24; Ni -1.60 4.07 -0.38; N 0.55 3.01 3.22; N -3.05 -0.66 3.23; Ni 0.78 -4.40 -0.47; N -2.34 2.19 3.20; Ta 3.63 -2.25 1.76; Ni -4.62 -0.03 -0.55; Ta -2.08 -3.84 1.70; Ta 4.35 0.59 1.76; Ni 0.85 -0.18 -4.67; Al -0.52 3.96 -2.67; Ni 3.67 1.77 -2.57; Ta 1.50 -0.23 4.65; Ta 0.07 4.62 1.76; Ni -2.09 -4.44 -0.71; Ta -1.36 -1.04 4.65; Ni 3.69 -2.22 -2.53; Ta -0.65 1.79 4.63; Ta -4.33 -1.87 1.76; Ta -2.87 3.80 1.74; Al -0.60 -4.31 -2.64; Ni -1.98 -0.15 -4.71; Al -0.56 1.85 -4.73; Ni 3.51 3.71 -0.44; Al 2.26 3.86 -2.61; Al -0.58 -2.21 -4.70; Al 2.26 -4.27 -2.55; Ni 3.61 -4.10 -0.49; Al 5.16 1.84 -0.56; Al 2.32 1.83 -4.71; Al 2.27 -2.22 -4.61; Ta 0.79 -3.06 4.66; Ni -4.83 1.89 -2.55; Ta 2.22 2.61 4.66; Al 5.18 -0.18 -2.56; Al -3.38 3.93 -2.57; N 1.27 -4.67 3.23; Ni -4.81 -2.12 -2.64; Ta -3.51 0.98 4.64; N 4.84 -1.04 3.22; Ni 3.72 -0.21 -4.61; N -3.76 -3.49 3.19; Al -3.45 -4.18 -2.70; N 3.43 3.83 3.24; N -0.17 0.18 6.08; Al -3.47 1.86 -4.66; Ta 2.93 -5.08 1.77; Ni 0.88 3.86 -4.69; Ta 0.14 -5.88 1.76; N -1.61 5.02 3.20; Al -0.50 6.12 -0.59; Al -3.41 -2.19 -4.69; Ni -4.80 -3.93 -0.63; N -5.19 1.37 3.22; Al 2.08 5.90 -0.70; Ni 0.84 -4.23 -4.61; Ta 3.65 -2.25 4.65; Ni -2.00 3.88 -4.64; Ta 5.08 3.43 1.77; Ta -2.08 -3.88 4.63; Ta 4.36 0.58 4.65; Ta 3.00 5.44 1.75; Al -6.15 -1.92 -0.57; N 4.11 -3.88 3.23; Al -0.85 -6.44 -0.65; N -1.58 -5.48 3.20; Ta -4.23 -1.86 4.64; Ta 0.07 4.63 4.64; Ta -2.80 3.81 4.64; Ni 0.85 5.98 -2.73; Ni -2.01 -4.22 -4.71; N 5.54 1.80 3.24; N 1.98 -1.85 6.10; N -0.88 -2.66 6.09; Ni -4.87 -0.19 -4.61; Al -3.34 5.79 -0.56; N 2.70 0.98 6.10; Al 2.26 -6.33 -0.55; Al -0.57 -0.20 -6.74; N 1.27 5.83 3.21; Ni -1.92 5.97 -2.60; N 0.55 3.01 6.08; N -3.03 -0.64 6.08; Ni 0.80 -6.29 -2.57; Al 5.07 3.83 -2.57; N -2.31 2.20 6.07; N -5.92 -1.46 3.23; Al 2.29 -0.18 -6.67; Ni 0.86 1.84 -6.77; Ni 3.69 3.90 -4.63; Ni 0.87 -2.21 -6.68; Al 5.12 1.84 -4.59; Ni -2.11 -6.26 -2.71; Ta -2.10 6.63 1.76; Ni 3.70 -4.22 -4.56; Al 5.15 -2.21 -4.58; Ni -2.04 1.85 -6.72; Ni 6.60 1.89 -2.55; Ni -1.99 -2.24 -6.74; Al -3.42 -0.22 -6.66; Ta 2.93 -5.09 4.65; Ta 0.07 -5.90 4.64; Al -0.58 5.91 -4.68; Ta 0.77 7.41 1.71; Ta 1.50 -0.24 7.53; Ta 5.08 3.42 4.65; Ta -1.36 -1.04 7.52; Ta 2.94 5.45 4.63; Al -0.59 3.84 -6.69; Ta -0.64 1.80 7.51; N 1.27 -4.69 6.10; Al -0.59 -6.26 -4.66; N 4.85 -1.05 6.10; Ni 3.73 1.82 -6.70; Ni 3.70 -2.20 -6.60; Al 2.27 5.91 -4.73; N -3.75 -3.47 6.07; N 3.41 3.82 6.09; Ni -4.87 -4.19 -4.69; Al -0.56 -4.24 -6.72; N -1.60 5.04 6.09; Al 2.27 -6.26 -4.59; Al 2.29 3.86 -6.73; N -5.18 1.38 6.09; Al -6.31 -2.19 -4.61; Ta 0.79 -3.07 7.54; Al 2.28 -4.25 -6.61; N 0.56 -7.52 3.22; Ni 0.69 -8.22 -0.43; Ta 2.22 2.60 7.53; Ni -1.91 8.06 -0.49; N 4.13 -3.88 6.09; Ta -3.51 0.99 7.51; N -1.60 -5.50 6.08; Ta -2.08 6.65 4.65; Al 5.15 -0.19 -6.61; Al -3.48 3.85 -6.60; Ni -4.88 1.79 -6.64; N 5.56 1.79 6.09; Al -0.55 8.02 -2.60; Ta 2.23 -7.98 1.75; N 1.27 5.84 6.07; N -0.90 7.85 3.21; Ni -4.89 -2.22 -6.66; N -5.90 -1.45 6.09; Al -3.46 -4.25 -6.73; Ta 3.65 -2.26 7.55; Ta -2.08 -3.87 7.52; Ta 4.37 0.57 7.54; Ni 0.90 -0.18 -8.76; Ta 0.78 7.46 4.62; Ta -4.22 -1.84 7.52; Ta 0.08 4.64 7.52; Ta -2.79 3.83 7.53; Al 2.30 -8.22 -2.55; N -0.18 0.19 8.92; Ni 0.84 5.85 -6.72; Al -0.64 1.76 -8.76; Ni -2.06 -0.30 -8.78; Al -0.52 -2.25 -8.76; Ni -2.03 5.85 -6.63; Ni 0.86 -6.27 -6.65; Al 2.31 -2.17 -8.68; Al 2.32 1.88 -8.76; N 1.97 -1.86 8.97; N -0.89 -2.66 8.95; N 2.67 0.97 8.95; Ni -2.01 7.93 -4.61; Ni -2.02 -6.24 -6.75; Ni 3.77 -0.16 -8.64; N -3.02 -0.62 8.92; Ta 2.21 -7.93 4.65; N 0.56 3.01 8.95; N -2.29 2.21 8.92; Ni 6.55 1.84 -6.61; Ni 0.83 -8.29 -4.56; Al -3.48 1.75 -8.72; Ta 2.93 -5.09 7.54; Ta 0.07 -5.90 7.54; Ni 0.80 3.81 -8.75; Ni -2.13 3.79 -8.62; Al -3.49 -2.32 -8.73; N 0.55 -7.52 6.09; Ta 5.08 3.41 7.53; Ni 0.95 -4.23 -8.70; Ta 2.94 5.44 7.52; Ta -1.45 9.47 1.78; Ni -4.84 -0.27 -8.59; Ni -2.01 -4.28 -8.79; N -0.88 7.86 6.08; N 1.25 -4.70 8.97; N 4.84 -1.05 8.98; Ni 3.69 -4.22 -8.59; Al 5.12 -2.23 -8.62; Al 5.17 1.85 -8.68; Ta -2.07 6.66 7.54; N -3.73 -3.46 8.92; Ni 3.76 3.90 -8.76; N 3.41 3.81 8.95; Al -0.59 7.90 -6.65; N -1.57 5.05 8.96; N -5.17 1.40 8.96; Al -0.63 5.79 -8.71; Ta 1.41 -0.24 10.40; Ta -1.39 -1.02 10.39; Ta -0.65 1.81 10.39; N 4.14 -3.88 8.97; Al -0.62 -8.28 -6.62; N -1.61 -5.50 8.94; Ta 0.79 7.47 7.51; Ta -1.37 9.48 4.65; N 5.56 1.78 8.95; Al -0.53 -6.22 -8.73; N 1.27 5.86 8.94; Al -0.54 -0.23 -10.75; Al 2.24 5.86 -8.77; N -5.87 -1.45 8.97; Al 2.27 -8.30 -6.61; Ta 0.76 -3.08 10.41; Al 2.33 -6.26 -8.66; Ta 2.23 2.55 10.42; Ta -3.48 1.04 10.35; Al -6.37 -2.27 -8.65; Al 2.47 0.07 -10.72; Ni 0.75 1.86 -10.88; Ni 1.00 -2.10 -10.83; Ta 2.22 -7.93 7.55; Ni -2.24 1.61 -10.87; Ni -1.81 -2.46 -10.80; Ta 4.28 0.58 10.41; Ta -2.10 -3.87 10.40; Al -0.85 3.62 -10.69; Ta 3.64 -2.31 10.47; Al -3.49 -0.64 -10.77; Ta -4.15 -1.84 10.41; Ta 0.14 4.65 10.40; Ta -2.72 3.83 10.40; Ni 3.76 -1.97 -10.65; Al 2.25 3.79 -10.75; Al -0.43 -4.43 -10.75; Ni 3.95 1.99 -10.78; Al 2.36 -4.07 -10.72; N 0.54 -7.52 8.98; Ni 0.75 7.84 -8.72; Ni -2.00 7.86 -8.61; Al -3.67 3.76 -10.64; Al 5.32 -0.17 -10.61; Ni 0.79 -8.29 -8.55; N -0.87 7.88 8.95; Ni -4.78 1.48 -10.87; Ta 2.94 -5.11 10.42; Ta -0.01 -5.92 10.43; Ta 5.07 3.35 10.38; Al -3.62 -4.13 -10.76; Ta 2.94 5.44 10.40; Ta -1.36 9.49 7.53; Ni -2.14 5.61 -10.62; Ni 0.76 5.69 -10.84; Ni -5.39 -2.30 -10.92; Ni 1.31 -6.17 -10.90; Ta -2.06 6.71 10.47; Ni -2.17 -6.12 -10.82; Ni 6.45 2.00 -10.81; Ta 0.79 7.50 10.39; Al -0.67 7.67 -10.73; Ta 2.23 -7.92 10.47; Al -0.53 -7.96 -10.74; Al 2.23 -8.32 -10.37; Ta -1.34 9.50 10.41"}, "run_times": ["relaxations with the learned potential PET-MAD, which propose the guest's sites, 3 runs (128 to 296 atoms): 58 to 2,069 s each on 16 vCPUs (AMD EPYC).", "r²SCAN relaxation, 2 runs (128 atoms): 128 to 409 s each on 8 vCPUs (AMD EPYC, Intel Xeon).", "r²SCAN single point, with a search for lower electronic states, in the DFT code, 3 runs (128 to 296 atoms): 36 to 715 s each on one H200.", "r²SCAN single point, with a search for lower electronic states, in the DFT code (128 atoms): 289 s on 16 vCPUs (Intel Xeon).", "PBEsol stresses of the perfect crystal, for its lattice, in the DFT code (2 atoms): 5 s on 16 vCPUs (AMD EPYC).", "PBEsol single point, with a search for lower electronic states, in the DFT code (128 atoms): 119 s on 16 vCPUs (Intel Xeon).", "PBEsol single point, with a search for lower electronic states, in the DFT code, 3 runs (128 to 296 atoms): 19 to 63 s each on one H200.", "RPBE stresses of the perfect crystal, for its lattice, in the DFT code (2 atoms): 7 s on 16 vCPUs (AMD EPYC).", "RPBE single point, with a search for lower electronic states, in the DFT code (128 atoms): 93 s on 16 vCPUs (Intel Xeon).", "RPBE single point, with a search for lower electronic states, in the DFT code, 4 runs (128 to 296 atoms): 23 to 247 s each on one H100.", "r²SCAN relaxation, 11 runs (296 atoms): 860 to 2,242 s each on 16 vCPUs (AMD EPYC, AMD EPYC 9755, Intel Xeon, Intel Xeon 6975P-C).", "r²SCAN single point, with a search for lower electronic states, in the DFT code, 8 runs (296 atoms): 1,512 to 3,408 s each on 32 vCPUs (AMD EPYC, AMD EPYC 9755, Intel Xeon).", "PBEsol single point, with a search for lower electronic states, in the DFT code, 3 runs (296 atoms): 44 to 95 s each on one H100.", "RPBE single point, with a search for lower electronic states, in the DFT code, 2 runs (296 atoms): 45 to 95 s each on one H200.", "r²SCAN relaxation (296 atoms): 26 s on one H200.", "r²SCAN relaxation, 3 runs (296 atoms): 27 to 40 s each on one H100.", "r²SCAN single point, with a search for lower electronic states, in the DFT code, 2 runs (296 atoms): 146 to 174 s each on one H100."]}